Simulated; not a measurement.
{"formula": "Ta4FePt", "space_group": "P4/mcc", "property": "magnetocrystalline anisotropy and orbital moments", "method": {"name": "r²SCAN with spin–orbit coupling, in the projected form, by second variation, summed by tetrahedra", "program": "dft", "known_error": "On 20 ferromagnetic metals in our tests, given their measured structures and orders, it had the measured easy direction for 16 and the anisotropy constant within a factor of two for 10, but another order can reverse its sign. r²SCAN has no unique form for spins that can tilt. On 60 random magnets with small cells, in the DFT code but with smearing, older PAW data and coarser k-meshes, the spin–orbit part in its multicollinear form, which we trust less, differed from the projected form's by a median of 21%, and had the other sign for 6. In the projected form, second variation came within 10% of self-consistent runs for 56 of the 58 of those that had both."}, "notes": ["With so heavy an element, second variation can be a third off a self-consistent result.", "The anisotropy is for 0 K, and includes the dipolar energy. We haven't tested the orbital moments against measurements.", "The remaining notes are on the crystal's structure and ground state.", "r²SCAN puts the magnetic metals Cr, Fe and Co too low in energy beside many of their compounds, so one that has been made can seem unstable, most of all where that element is among its competing phases.", "r²SCAN can give a metal moments that are too large, or that the real one lacks, and can choose the wrong order."], "values": {"anisotropy_constant_MJ_per_m3": -3.61, "anisotropy_energy_meV_per_magnetic_atom": -2.2, "easy_plane_at_right_angles_to": "c", "direction_is_clear_of_the_k_point_error": true, "spin_magnetisation_T": 0.08, "orbital_moments_μB": {"spins along c": {"Ta": -0.011, "Fe": 0.055, "Pt": 0.012}, "spins along a": {"Ta": -0.005, "Fe": 0.048, "Pt": 0.008}}}, "structure": {"cell": {"a": 6.263, "c": 5.082}, "sites": [["Ta", "8m", 0.1486, 0.3315, 0], ["Fe", "2a", 0, 0, 0.25], ["Pt", "2c", 0.5, 0.5, 0.25]], "relaxed_in": "r²SCAN", "starting_structure": "a calculated one from the Alexandria database"}, "ground_state": {"method": "r²SCAN", "program": "dft", "energy_above_hull_meV_per_atom": 95, "magnetic_order": "ferromagnetic"}, "notes_on_the_results": {"notes": ["Spin–orbit coupling is added to the collinear state by second variation. In r²SCAN the spin moments within atomic spheres are Ta −0.09, Fe 1.39, Pt −0.03 μB.", "The spins lie in the plane at right angles to c. Along c they cost 2.24 meV per magnetic atom more, so K = −3.61 MJ/m³, to within about 0.18 from the k-points and how they are summed.", "In meV per magnetic atom, the energy along a less that along c is made of −2.26 from spin–orbit coupling in second variation with smearing, +0.00 from removing the smearing and +0.02 from the dipolar fields between the atoms (without a sample's shape). Half the change in each element's spin–orbit energy is Ta −2.42, Fe −0.38, Pt +0.58. That splits what two elements cause together equally between them, and would add up to the first part if second order were exact.", "Orbital moments are means over a site's atoms, projected on orthogonalised (Löwdin) atomic orbitals, in second variation, and positive where parallel to the atom's spin.", "The anisotropy field 2|K|/M would be 107.8 T, but no field, magnetic hardness or energy product is given as a value where μ₀M is under 0.2 T.", "The dipolar part is summed over the spin density of the run without spin–orbit coupling. It leaves out each atom's field on itself, taking an atom to be all the points that lie nearest to it.", "In its projected form, r²SCAN sees the spin density only along the direction that is being tested, so a tilt of the spins away from that direction has no exchange field.", "The finest k-mesh has 2,000 points. The directions' energies are summed on it by tetrahedra, which have no smearing but converge more slowly with the k-mesh. The density, the spin and orbital moments and the elements' shares have a Gaussian smearing of 0.1 eV. The PAW data and the cutoff, of 627 eV, are the defaults of the DFT code."]}, "run_times": {"this_property": ["r²SCAN single point (12 atoms, 250 k-points, spin-polarised): 80 s on 4 vCPUs (Intel Xeon).", "NumPy and SciPy, dipolar sum over the spin density: 11 s on 4 vCPUs (Intel Xeon).", "r²SCAN single point with force-theorem magnetic anisotropy, continued from the converged state (12 atoms, 250 k-points, 2,000-point k-mesh for the non-self-consistent bands, spin-polarised): 12 min on 4 vCPUs (Intel Xeon).", "Together these used 52 vCPU-minutes."]}}